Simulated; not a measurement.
{"material": "amorphous Sn₅₂In₂₄Mg₂₄ oxide", "family": "amorphous oxide semiconductors", "design": {"base": "Sn", "second": "In", "second_percent": 24, "third": "Mg", "third_percent": 24, "fourth": null, "fourth_percent": 0}, "nominal_atomic_percent": {"In": 9.09, "Mg": 9.09, "O": 62.12, "Sn": 19.7}, "method": "One cell of this glass, which learned potentials quenched from the melt and DFT then relaxed. One cell's values scatter about the glass's. Springs kept the hot anions from pairing. So fast a quench leaves more disorder than a real glass has, and the composition may really crystallise or unmix. VASP then calculated the cells in r²SCAN+rVV10 at one k-point, without spin. A cell counts as relaxed if no force is over 0.15 eV/Å. A learned potential proposes how the ions follow a strain or a field, and directions in which it slides are pinned. That can leave one cell's modulus a fifth too high. The moduli are Voigt's averages, an upper bound. Neighbours are counted within 1.32 times the cation's usual distance to its three nearest anions, and their means are over the cations. The mean bond length averages each kind of bond's median. The formation energy is from the elements' crystals and molecules, whose runs had their own cutoff and k-meshes, with no correction. The electrons' responses are plain r²SCAN's. The spectrum is of independent electrons on a finer mesh, with the empty bands raised by HSE06's shift. Tauc's line is fitted where α is 30,000 to 200,000 per cm, and no gap is given where it ends well below the cells' lowest transitions. The index is at 633 nm, from ε∞ in a finite field, with that spectrum's dispersion.", "check_against_measurements": {"summary": "Against measurements on dense films and bulk glasses of oxides and oxynitrides, this method's mean error, and its root-mean-square error in a change, were: density 1% low and 5% (45 cases); Young's modulus 18% low and 21% (29 cases); index 1% high and 3% (34 cases); dielectric constant κ 3% low and 37% (76 cases); Tauc gap 13% low and 23% (31 cases, and 1 with no value). Over amorphous materials of all sorts, they were 1% high and 2% for 50 bond lengths, and 1% high and 13% for 53 coordination numbers. No formation energy or thermal conductivity was compared.", "properties": {"density": {"bar": "met", "least_change_taken_as_resolved": "12%"}, "Young's modulus": {"bar": "missed, with an error in a change of 21% (23% among films), against a bar of 11% and 64% for predicting no change", "least_change_taken_as_resolved": "26%"}, "refractive index": {"bar": "missed, with an error in a change of 4.1% among films, against a bar of 3.5% and 19% for predicting no change", "least_change_taken_as_resolved": "7%"}, "dielectric constant κ": {"bar": "missed, with an error in a change of 37% (45% among films), against a bar of 15% and 90% for predicting no change", "least_change_taken_as_resolved": "57%"}, "mean bond length": {"bar": "missed, with an error in a change of 2.7% among films, against a bar of 2% and 22% for predicting no change", "least_change_taken_as_resolved": "4%"}, "mean coordination number": {"bar": "missed, with an error in a change of 13% (15% among films), against a bar of 10% and 69% for predicting no change", "least_change_taken_as_resolved": "17%"}}}, "atoms_in_the_cell": {"In": 8, "Mg": 9, "O": 61, "Sn": 20}, "density_g_per_cm3": 6.029, "youngs_modulus_gpa": 125.762, "mean_coordination": 5.541, "mean_bond_length_angstrom": 2.072, "formation_energy_ev_per_atom": -1.993, "bulk_modulus_gpa": 116.549, "shear_modulus_gpa": 47.631, "failures": [], "structure_from_the_learned_potential": {"cubic_cell_side_angstrom": 10.754, "positions_angstrom": {"In": [[2.306, 2.939, 3.531], [7.144, 7.255, 2.78], [5.302, 1.806, 2.777], [6.71, 8.941, 9.987], [6.093, 9.3, 5.615], [5.41, 4.423, 4.581], [3.19, 0.756, 5.55], [5.505, 6.221, 0.159]], "Mg": [[10.669, 5.034, 3.575], [8.322, 3.266, 4.635], [1.007, 6.525, 7.917], [7.921, 10.056, 2.587], [4.801, 9.338, 2.509], [4.239, 3.548, 0.407], [1.52, 10.583, 7.933], [6.818, 0.975, 0.353], [2.546, 5.157, 5.873]], "O": [[2.452, 7.533, 8.95], [5.238, 4.56, 9.69], [9.391, 0.539, 3.307], [7.351, 5.603, 7.925], [3.505, 2.201, 1.762], [3.766, 10.114, 4.21], [9.362, 3.464, 2.798], [9.267, 10.202, 6.103], [10.275, 6.005, 1.786], [9.249, 4.985, 5.004], [8.53, 2.02, 0.7], [3.182, 9.75, 1.277], [2.274, 7.024, 6.366], [8.396, 4.357, 10.316], [4.419, 5.197, 1.611], [1.622, 4.533, 7.477], [0.147, 6.022, 9.649], [8.187, 10.073, 0.449], [0.192, 0.725, 0.357], [2.058, 10.34, 9.793], [3.442, 0.219, 7.476], [3.837, 7.694, 3.428], [1.119, 1.947, 7.996], [6.582, 6.15, 4.455], [7.585, 7.93, 6.288], [0.147, 3.259, 0.334], [9.73, 3.924, 8.074], [8.94, 8.335, 2.86], [6.799, 3.946, 6.045], [10.666, 9.358, 8.502], [0.891, 9.335, 3.546], [2.537, 4.402, 10.284], [3.495, 1.881, 9.932], [1.275, 6.817, 3.758], [1.278, 1.406, 2.519], [1.148, 1.535, 5.246], [1.459, 9.803, 6.02], [9.202, 2.128, 6.007], [4.521, 5.438, 6.927], [0.278, 8.72, 0.573], [9.804, 6.737, 7.263], [6.78, 2.228, 8.395], [1.628, 4.523, 2.321], [7.711, 9.914, 8.257], [5.937, 8.085, 1.11], [5.628, 10.75, 9.882], [8.474, 7.75, 9.448], [5.265, 7.556, 9.223], [3.483, 4.852, 4.229], [1.028, 4.055, 4.96], [4.144, 2.322, 4.496], [6.167, 0.173, 2.044], [9.346, 1.027, 8.876], [7.194, 5.701, 1.429], [6.512, 9.054, 3.675], [2.104, 6.886, 1.013], [4.242, 2.848, 7.587], [6.185, 0.472, 6.481], [4.342, 8.539, 6.287], [6.04, 2.757, 0.89], [6.757, 3.257, 3.396]], "Sn": [[5.892, 4.13, 7.887], [9.014, 5.835, 9.062], [2.552, 8.475, 4.831], [4.983, 1.042, 8.364], [0.197, 3.12, 6.554], [9.895, 10.033, 10.211], [4.006, 7.225, 7.693], [10.194, 1.831, 1.915], [2.993, 6.072, 2.687], [0.911, 5.148, 0.508], [9.531, 2.781, 9.723], [10.741, 10.673, 4.758], [0.039, 7.851, 2.411], [2.236, 8.566, 10.654], [9.05, 8.624, 7.501], [7.897, 5.963, 5.99], [7.652, 3.798, 1.508], [2.538, 3.212, 8.708], [2.39, 0.804, 0.706], [8.061, 0.921, 7.24]]}}, "structure_relaxed_by_dft": {"cubic_cell_side_angstrom": 10.732, "positions_angstrom": {"In": [[2.298, 2.929, 3.535], [7.129, 7.24, 2.782], [5.287, 1.79, 2.766], [6.693, 8.921, 9.964], [6.111, 9.301, 5.617], [5.393, 4.388, 4.578], [3.231, 0.768, 5.556], [5.479, 6.211, 0.169]], "Mg": [[10.645, 5.024, 3.566], [8.307, 3.237, 4.614], [1.002, 6.527, 7.898], [7.903, 10.036, 2.593], [4.802, 9.319, 2.511], [4.226, 3.538, 0.411], [1.505, 10.557, 7.915], [6.817, 0.97, 0.344], [2.54, 5.153, 5.864]], "O": [[2.454, 7.52, 8.927], [5.212, 4.554, 9.672], [9.372, 0.549, 3.304], [7.325, 5.597, 7.917], [3.489, 2.194, 1.761], [3.754, 10.112, 4.187], [9.354, 3.467, 2.793], [9.248, 10.183, 6.075], [10.246, 6.0, 1.777], [9.25, 4.944, 5.017], [8.514, 2.016, 0.699], [3.185, 9.732, 1.284], [2.276, 7.02, 6.347], [8.379, 4.339, 10.289], [4.416, 5.171, 1.626], [1.616, 4.539, 7.469], [0.144, 6.014, 9.628], [8.17, 10.045, 0.445], [0.19, 0.718, 0.361], [2.046, 10.315, 9.776], [3.433, 0.205, 7.48], [3.837, 7.68, 3.424], [1.082, 1.953, 8.001], [6.586, 6.099, 4.436], [7.59, 7.898, 6.233], [0.159, 3.244, 0.314], [9.696, 3.919, 8.045], [8.928, 8.321, 2.881], [6.793, 3.914, 6.042], [10.634, 9.338, 8.474], [0.9, 9.33, 3.528], [2.532, 4.4, 10.269], [3.484, 1.876, 9.915], [1.269, 6.808, 3.752], [1.27, 1.391, 2.528], [1.168, 1.541, 5.244], [1.45, 9.776, 6.014], [9.186, 2.113, 5.991], [4.518, 5.425, 6.904], [0.294, 8.689, 0.57], [9.784, 6.719, 7.245], [6.758, 2.229, 8.397], [1.617, 4.509, 2.322], [7.622, 9.87, 8.166], [5.913, 8.075, 1.11], [5.609, 10.724, 9.871], [8.459, 7.752, 9.427], [5.257, 7.537, 9.2], [3.472, 4.845, 4.227], [1.032, 4.059, 4.954], [4.158, 2.336, 4.493], [6.165, 0.166, 2.033], [9.286, 1.0, 8.862], [7.183, 5.698, 1.417], [6.499, 9.033, 3.673], [2.127, 6.861, 1.002], [4.213, 2.847, 7.565], [6.161, 0.529, 6.414], [4.354, 8.533, 6.269], [6.02, 2.746, 0.88], [6.75, 3.239, 3.381]], "Sn": [[5.875, 4.119, 7.875], [8.987, 5.831, 9.055], [2.554, 8.471, 4.818], [4.954, 1.057, 8.374], [0.184, 3.133, 6.537], [9.885, 9.994, 10.198], [4.004, 7.216, 7.666], [10.173, 1.833, 1.912], [2.988, 6.058, 2.689], [0.907, 5.14, 0.509], [9.517, 2.763, 9.687], [10.731, 10.663, 4.748], [0.042, 7.843, 2.41], [2.258, 8.542, 10.634], [9.027, 8.609, 7.462], [7.887, 5.925, 5.984], [7.63, 3.79, 1.502], [2.517, 3.212, 8.696], [2.38, 0.798, 0.711], [8.023, 0.926, 7.216]]}}, "run_times": ["melt and quench on the learned potential PET-MAD-S 1.6 (with VASP's single points, to correct its pressure), 6 runs (98 to 103 atoms): 2,576 to 10,549 s each on 16 vCPUs (AMD EPYC, Intel Xeon).", "r²SCAN+rVV10 relaxation in VASP, 6 runs (98 to 103 atoms): 432 to 1,665 s each on 16 vCPUs (AMD EPYC).", "r²SCAN response to a field in VASP, 4 runs (98 to 103 atoms): 1,736 to 5,651 s each on 16 vCPUs (AMD EPYC).", "r²SCAN response to a field in VASP (again, by damped steps, as the Born charges had missed their sum rule) (103 atoms): 15,371 s on 16 vCPUs (AMD EPYC).", "r²SCAN+rVV10 force constants in VASP, 4 runs (98 to 103 atoms): 633 to 3,570 s each on 16 vCPUs (AMD EPYC).", "r²SCAN+rVV10 elastic constants in VASP, 6 runs (98 to 103 atoms): 1,145 to 1,920 s each on 16 vCPUs (AMD EPYC, Intel Xeon).", "HSE06 levels in VASP, 4 runs (98 to 103 atoms): 256 to 366 s each on 16 vCPUs (AMD EPYC).", "r²SCAN optical spectrum in VASP, 4 runs (98 to 103 atoms): 1,334 to 2,010 s each on 16 vCPUs (AMD EPYC)."]}